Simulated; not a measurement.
{"formula": "La2Pd4Pt2Si", "space_group": "I4/mmm", "property": "plasma frequency and Fermi velocity", "method": {"name": "r²SCAN", "program": "The DFT code and BoltzTraP2 26.3.1", "known_error": "In our tests on 28 metals, its plasma frequencies missed the measured ones by 13% in the median and were mostly too high, most of all in the magnets Fe and FeSn, at 1.7 and 2.6 times the measured."}, "notes": ["BoltzTraP2 interpolated the bands from 126 irreducible k-points. The sums over the Fermi surface are at 300 K, without spin–orbit coupling. The plasma frequency is Drude's, unscreened. All electrons are taken to have one mean free path λ, which isn't calculated. Correlations that make electrons heavier are left out."], "structure": {"cell": {"a": 6.218, "c": 8.792}, "sites": [["La", "4d", 0, 0.5, 0.25], ["Pd", "8h", 0.2736, 0.2736, 0], ["Pt", "4e", 0, 0, 0.2669], ["Si", "2a", 0, 0, 0]], "relaxed_in": "r²SCAN", "starting_structure": "a calculated one from the Alexandria database"}, "values": {"plasma_frequency_eV": 2.46, "rms_fermi_velocity_1e5_m_per_s": 3.39, "resistivity_times_mean_free_path_1e-16_ohm_m2": 32.6, "lowest_plasma_frequency_eV": 2.1, "highest_plasma_frequency_eV": 3.05, "resistivity_times_mean_free_path_along_best_axis_1e-16_ohm_m2": 23.1, "resistivity_times_mean_free_path_along_worst_axis_1e-16_ohm_m2": 41.0}, "ground_state": {"method": "r²SCAN", "program": "dft", "energy_above_hull_meV_per_atom": 35, "magnetic_order": "none"}, "notes_on_the_results": {"notes": ["The plasma frequency is 2.10 eV in the ab plane and 3.05 along c, with a root mean square of 2.46. On their own k-mesh, these sums have 0.38 states per eV and atom at the Fermi level.", "The resistivity times λ is 41.0 × 10⁻¹⁶ Ω m² in the ab plane and 23.1 along c, with a harmonic mean of 32.6."]}, "run_times": {"this_property": ["r²SCAN single point with band energies (9 atoms, 7×7×7 k-mesh, bands at 50 k-points): 20 s on 4 vCPUs (AMD EPYC).", "r²SCAN single point with band energies, 2 runs (9 atoms, 7×7×7 k-mesh): 10 s (bands at 126 k-points) and 21 s (bands at 320 k-points) on 16 vCPUs (AMD EPYC).", "BoltzTraP2, band interpolation and Boltzmann transport, 2 runs (9 atoms, 4 bands): 4 s (50 irreducible k-points) and 4 s (126 irreducible k-points) on 4 vCPUs (AMD EPYC).", "Together these used 10 vCPU-minutes."]}}